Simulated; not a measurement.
{"formula": "RbPdH2F8", "space_group": "P-1", "property": "effective masses", "method": {"name": "r²SCAN without spin–orbit coupling or phonons, as the bare bands' conductivity masses, averaged over each edge's carriers at 300 K", "program": "The DFT code and BoltzTraP2 26.3.1"}, "notes": ["A carrier's mass is the harmonic mean over directions.", "The distance to the next band is the least at one k-point, among the states within 0.1 eV of the edge.", "A density-of-states mass is that of one band with both spins which would hold as many carriers.", "The moments are held in their order, which a real crystal may have lost at 300 K. Another order, even of nearly the same energy, can halve or double a heavy mass.", "Values are capped at 50 mₑ. A heavier mass is only rough, and the interpolation's noise can make it far too light.", "Coordinates of k are in the reciprocal axes of the conventional cell.", "The remaining notes are on the crystal's structure and ground state.", "r²SCAN can choose the wrong magnetic order, or give one to a crystal that really has none."], "caution": "Some of these results are doubtful; see the notes after them.", "structure": {"cell": {"a": 4.836, "b": 5.056, "c": 7.913, "alpha": 94.02, "beta": 99.7, "gamma": 112.72}, "sites": [["Rb", "1a", 0, 0, 0], ["Pd", "1b", 0, 0, 0.5], ["H", "2i", 0.3038, 0.5219, 0.7956], ["F", "2i", 0.228, 0.2381, 0.3591], ["F", "2i", 0.2166, 0.7683, 0.4876], ["F", "2i", 0.2849, 0.2309, 0.7066], ["F", "2i", 0.3264, 0.6668, 0.8877]], "relaxed_in": "r²SCAN", "starting_structure": "a calculated one from the Alexandria database"}, "values": {"electron_mass_mₑ": 7.9, "electron_masses_by_direction_mₑ": {"at 12° from b": 3.1, "at 11° from a": 17, "normal to the ab plane": "over 50"}, "electron_mass_within_layers_mₑ": 27, "electron_density_of_states_mass_mₑ": 9.0, "effective_density_of_conduction_states_at_300_K_per_cm3": 6.8e+20, "conduction_bottom_at": "near k = (0.36, 0.03, −0.11)", "distance_to_the_next_conduction_band_of_its_spin_eV": 2.45, "distance_to_the_conduction_bottom_of_the_other_spin_eV": 2.29, "hole_mass_mₑ": 7.4, "hole_masses_by_direction_mₑ": {"at 19° from [11−1]": 5.5, "at 8° from [111]": 7.7, "at 13° from [1−10]": 11}, "hole_mass_within_layers_mₑ": 7.6, "hole_density_of_states_mass_mₑ": 7.5, "effective_density_of_valence_states_at_300_K_per_cm3": 5.1e+20, "valence_top_at": "zone-boundary point k = (0.5, 0, −0.5)", "distance_to_the_next_valence_band_of_its_spin_eV": 0.01, "distance_to_the_valence_top_of_the_other_spin_eV": 0.16}, "ground_state": {"method": "r²SCAN", "program": "dft", "energy_above_hull_meV_per_atom": 31, "magnetic_order": "ferromagnetic", "kind_of_order_is_decided_in_this_method": false}, "notes_on_the_results": {"notes": ["The conduction band comes within 0.02 eV of its bottom at the zone-boundary point k = (0.5, 0, −0.5) too.", "Electrons, whose edge lies at a point near k = (0.36, 0.03, −0.11): 3.11 mₑ at 12° from b, 17.1 at 11° from a and 3100 normal to the ab plane, with a harmonic mean of 7.89. Within the layers the mass runs from 14.6 mₑ at 7° from a to 160 at 3° from c, with a harmonic mean of 26.8, or 22.7 with the heavier counted as 50. Their band comes within 0.02 eV of that edge at the zone-boundary point k = (0.5, 0, −0.5), where the gap counts as direct. Their density-of-states mass, that of one band with both spins which would hold as many carriers as all their valleys do, is 9.01 mₑ. At the edge's own wavevector, the next band of its spin lies 2.55 eV higher. Among the states within 0.1 eV of the edge, that vertical distance falls to about 2.45 eV. The other spin's edge lies about 2.29 eV higher.", "HSE06 puts the conduction bottom at Γ, so the electrons' masses may differ from these.", "HSE06 puts the valence top near k = (−0.22, 0.19, 0.11), so the holes' masses may differ from these.", "The gap of these bands, 0.27 eV, is well under HSE06's, 1.66, so their edges may be other states than the real ones, or have other shapes.", "The remaining notes are on the crystal's structure and ground state.", "The magnetic order is undecided, since the lowest states are too close to rank with confidence.", "Without a U, the gap in r²SCAN of a compound with moments on an open d shell can be several times too narrow."], "on_the_method": {"known_error": "We have no test on magnets or on bands as narrow as its electrons' and holes', whose masses depend strongly on the functional, and whose real carriers often hop as small polarons."}}, "run_times": {"this_property": ["r²SCAN single point with band energies, 5 runs (12 atoms, 224 k-points, spin-polarised): from 6 s (bands at 1 k-point) to 52 s (bands at 320 k-points) on 16 vCPUs, summing to 1.8 min.", "BoltzTraP2, band interpolation and Boltzmann transport (12 atoms, 5 bands, 438 irreducible k-points): 7 s on 4 vCPUs (AMD EPYC).", "Together these used 28 vCPU-minutes."]}}